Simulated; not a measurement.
{"material": "amorphous SiO₂/largely crystalline HfO₂ with an oxide layer of 50% Ga and 50% Yb", "family": "dipole layers between amorphous silica and largely crystalline hafnia", "design": {"dopant": "Ga", "codopant": "Yb", "share": 50}, "added_cations_1e14_per_cm2": {"Ga": 3.63, "Yb": 3.63}, "method": "Learned potentials made this structure. NEP89 quenched the two films, and PET-MAD relaxed them, and then, with every mass set to 25 u, melted the middle of the stack at 5000 K, held it at 3200 K for 4.5 ps, cooled it to 1400 K in 9 ps and then to 100 K, and relaxed it. r²SCAN in VASP at 420 eV (PAW, Γ point, dipole correction) then relaxed it for up to 12 steps, towards 0.12 eV/Å. Atoms tagged 0 stayed where the potentials put them, and those tagged 2 moved as one body. A threshold shift is the vacuum step of a blank, which is the same stack with a layer of HfO₂, less this stack's. The learned potential is poor for open 4f shells, so it melted Lu in place of Yb, and only the DFT relaxation tells the two apart. There Yb is trivalent, with its 4f electrons held in the core, so their levels are left out of the gap. Our DFT code has no PAW file of Eu, Gd or Yb with 4f in the core, so VASP calculated these cells. The undoped ones are our DFT code's.", "check_against_measurements": "This method missed its check: for six elements, differences between mean shifts were 0.32 V off, where 0.25 was allowed and predicting no change gives 0.44. That supports a large change's direction, and not its size. The other quantities are unchecked. No measured shift was compared for Ga. No measured shift was compared for Yb.", "limits": "There is no silicon channel, gate metal or fixed charge, and the layer was put at the interface by hand. The potentials have no explicit long-range electrostatics. PET-MAD's energies favour large dipoles more than r²SCAN's do, so it probably exaggerates differences between layers. The slab's free faces can set its gap. The melt's height is fixed by an assumed volume for each oxide, which the added thickness mostly repeats.", "note": "This is one small glass. Its step scatters from glass to glass by 0.6 to 1.2 V, depending on the layer, so only the mean of many is a prediction. A state's shares are of its weight inside VASP's PAW spheres, and another division would give other shares.", "zero_of_the_shifts": "The blank only adds HfO₂ to HfO₂, which should shift nothing, yet its vacuum step lies 0.26 ± 0.05 V from that of the stack with no layer, for an unknown cause. So the zero of these shifts is unsure by about that much, and those from the blank were mostly more negative than the measured ones.", "threshold_shift_of_all_cells_V": {"mean": 0.029, "standard_error": 0.077, "cells": 128, "mean_from_the_stack_with_no_layer": 0.294}, "r2SCAN": {"vacuum_step_hafnia_less_silica_eV": -2.236, "slab_gap_eV": 3.664, "highest_filled_state_shares": {"O": 0.99, "Si": 0.01, "Hf": 0.0, "Ga": 0.0, "Yb": 0.0}, "lowest_empty_state_shares": {"O": 0.18, "Si": 0.0, "Hf": 0.7, "Ga": 0.11, "Yb": 0.01}, "threshold_shift_V": 0.774, "largest_force_left_eV_per_angstrom": 0.21, "dopants": {"Ga": {"effective_coordination_number": 4.6, "oxygen_bond_angstrom": 1.928, "share_of_its_oxygens_on_Si": 0.22, "share_of_its_oxygens_on_Hf": 0.83}, "Yb": {"effective_coordination_number": 4.88, "oxygen_bond_angstrom": 2.194, "share_of_its_oxygens_on_Si": 0.47, "share_of_its_oxygens_on_Hf": 0.58}}, "Si_O_Si_bridges": 42, "oxygens_on_one_Si": 12, "O_O_bonds": 0}, "structure_from_the_learned_potentials": {"cell_angstrom": [10.5, 10.5, 29.0], "elements": "O Si O O O O O O O O O O O Si Si Si O O Si Si O O O O Si Si O Si Si O Si O Si O O O O Si O Si Si O O O Si O O O O O Si O O O O O O O Si O Si O Si O O Si Si Si Si O O O Hf O O Hf Hf O O O O O O O O O O O O Hf O O O Hf O Hf O O O O O O Hf O Hf O O Hf Hf Hf O O Hf O O O Hf Hf O O O O Hf O Hf Hf O Hf O Hf O Hf O O Hf Hf O O O Hf O O O Hf O Ga Ga Ga O O O O Ga Yb O O O Yb O O O Yb Yb O", "tags": "01100111000100001100110111110001100100111000001010010110000111100011001111121122222111212221111211212221112211212222112211212122112221122211121211111111111111111111", "positions_angstrom": [[9.02, 7.674, 6.266], [0.029, 9.882, 14.691], [2.883, 7.359, 11.088], [6.569, 7.898, 8.876], [5.704, 0.952, 7.918], [2.263, 7.149, 13.654], [6.69, 6.125, 12.971], [2.681, 1.468, 10.149], [7.184, 9.766, 6.329], [5.627, 4.313, 5.7], [6.888, 3.154, 7.585], [1.135, 1.711, 12.172], [9.786, 10.264, 6.226], [10.114, 6.482, 6.604], [3.222, 9.884, 6.547], [6.782, 3.162, 5.957], [9.494, 8.678, 14.911], [9.682, 0.413, 10.784], [4.653, 4.762, 6.966], [9.652, 3.538, 6.241], [5.596, 6.04, 10.528], [0.38, 7.232, 10.485], [3.261, 10.345, 8.099], [5.607, 2.476, 10.025], [5.56, 5.511, 12.047], [1.817, 7.811, 9.945], [1.772, 9.434, 9.9], [8.705, 9.924, 9.932], [9.175, 4.836, 8.863], [6.327, 1.685, 5.466], [5.993, 0.391, 6.394], [7.17, 0.014, 9.791], [2.679, 1.466, 11.794], [0.166, 2.249, 6.099], [3.303, 5.57, 6.542], [9.349, 6.038, 12.397], [5.41, 5.811, 7.932], [2.508, 6.942, 6.958], [5.828, 1.361, 12.71], [5.327, 2.542, 11.634], [6.621, 8.984, 10.132], [2.224, 7.022, 8.551], [3.272, 8.268, 6.466], [9.987, 6.098, 8.196], [8.67, 9.215, 6.757], [1.891, 0.118, 5.925], [5.282, 9.08, 10.962], [4.352, 3.371, 7.803], [9.108, 2.565, 12.46], [10.084, 5.055, 5.794], [0.534, 0.724, 6.629], [9.929, 4.651, 10.285], [1.067, 7.062, 6.247], [3.336, 0.176, 12.497], [6.114, 3.921, 12.049], [8.748, 9.251, 8.378], [8.274, 3.358, 5.385], [9.363, 3.619, 7.824], [5.638, 2.512, 8.391], [3.744, 2.706, 12.002], [10.037, 1.284, 12.208], [0.358, 0.726, 19.516], [10.49, 5.85, 11.283], [4.597, 10.316, 5.826], [0.81, 0.624, 8.258], [6.348, 6.304, 9.132], [2.65, 6.33, 12.314], [2.376, 6.954, 15.248], [2.168, 0.381, 9.148], [7.698, 5.417, 9.127], [8.606, 5.434, 14.866], [1.415, 5.34, 11.936], [7.276, 7.704, 18.017], [4.937, 6.105, 17.6], [7.268, 8.801, 19.886], [2.001, 0.766, 23.182], [0.294, 7.855, 17.905], [7.207, 3.602, 19.966], [3.75, 7.165, 23.614], [3.75, 9.972, 23.555], [7.249, 9.974, 23.562], [7.252, 1.915, 23.613], [3.751, 4.722, 23.56], [5.452, 8.716, 18.052], [7.262, 0.808, 19.687], [9.448, 6.315, 18.075], [8.991, 4.769, 21.606], [0.318, 0.307, 16.111], [9.0, 7.49, 21.799], [9.0, 0.768, 23.185], [5.499, 10.017, 21.601], [3.947, 2.397, 16.096], [5.73, 3.797, 14.855], [5.59, 10.113, 19.546], [0.251, 8.704, 19.869], [2.001, 6.017, 23.187], [2.332, 1.108, 18.019], [4.68, 10.423, 15.493], [8.99, 10.018, 21.6], [6.83, 7.743, 16.013], [7.248, 4.725, 23.568], [5.5, 4.769, 21.605], [5.502, 0.767, 23.186], [5.094, 1.226, 18.556], [5.437, 4.939, 19.428], [3.849, 6.197, 19.864], [3.75, 1.913, 23.612], [0.251, 3.353, 22.087], [7.158, 2.244, 18.147], [3.64, 7.558, 18.347], [1.998, 4.764, 21.604], [8.545, 3.832, 17.759], [3.752, 8.603, 22.084], [2.001, 2.238, 21.795], [5.501, 7.49, 21.801], [1.998, 10.013, 21.599], [2.179, 4.817, 19.49], [8.837, 4.82, 19.424], [0.248, 9.972, 23.552], [0.252, 7.165, 23.612], [6.902, 1.61, 16.271], [1.736, 6.569, 18.611], [0.251, 8.602, 22.083], [3.057, 5.507, 15.405], [7.251, 3.358, 22.089], [9.028, 10.262, 19.47], [7.252, 7.166, 23.615], [3.751, 3.354, 22.086], [8.963, 1.22, 18.009], [0.339, 1.694, 17.522], [0.252, 1.914, 23.611], [8.999, 6.019, 23.19], [5.503, 2.24, 21.801], [5.603, 3.659, 17.872], [4.463, 4.466, 16.252], [5.502, 6.018, 23.19], [9.001, 2.242, 21.798], [0.25, 4.723, 23.558], [7.141, 6.113, 19.274], [5.526, 1.797, 14.976], [3.806, 3.51, 19.999], [2.001, 7.487, 21.797], [3.649, 9.113, 19.886], [7.25, 8.607, 22.087], [2.033, 9.027, 17.873], [3.722, 2.36, 18.081], [5.351, 8.706, 15.407], [1.822, 10.055, 19.59], [3.514, 7.993, 15.997], [0.27, 4.029, 19.761], [8.116, 8.643, 10.863], [2.898, 4.045, 17.783], [5.031, 9.98, 12.513], [8.178, 4.374, 13.085], [8.954, 8.886, 17.915], [0.467, 3.264, 16.456], [1.577, 9.467, 14.542], [2.638, 10.25, 16.113], [0.948, 6.929, 16.092], [9.922, 0.27, 13.472], [4.047, 5.554, 12.571], [8.026, 7.433, 14.073], [9.942, 5.018, 16.337], [5.929, 8.86, 13.674]]}, "structure_after_r2SCAN": {"cell_angstrom": [10.5, 10.5, 29.0], "elements": "O Si O O O O O O O O O O O Si Si Si O O Si Si O O O O Si Si O Si Si O Si O Si O O O O Si O Si Si O O O Si O O O O O Si O O O O O O O Si O Si O Si O O Si Si Si Si O O O Hf O O Hf Hf O O O O O O O O O O O O Hf O O O Hf O Hf O O O O O O Hf O Hf O O Hf Hf Hf O O Hf O O O Hf Hf O O O O Hf O Hf Hf O Hf O Hf O Hf O O Hf Hf O O O Hf O O O Hf O Ga Ga Ga O O O O Ga Yb O O O Yb O O O Yb Yb O", "tags": "01100111000100001100110111110001100100111000001010010110000111100011001111121122222111212221111211212221112211212222112211212122112221122211121211111111111111111111", "positions_angstrom": [[9.02, 7.674, 6.266], [0.065, 9.88, 14.636], [2.941, 7.315, 10.996], [6.569, 7.898, 8.876], [5.704, 0.952, 7.918], [2.331, 7.229, 13.5], [6.689, 6.068, 12.952], [2.679, 1.483, 10.137], [7.184, 9.766, 6.329], [5.627, 4.313, 5.7], [6.888, 3.154, 7.585], [1.139, 1.711, 12.165], [9.786, 10.264, 6.226], [10.114, 6.482, 6.604], [3.222, 9.884, 6.547], [6.782, 3.162, 5.957], [9.557, 8.649, 14.85], [9.704, 0.383, 10.76], [4.653, 4.762, 6.966], [9.652, 3.538, 6.241], [5.602, 6.039, 10.525], [0.399, 7.272, 10.464], [3.261, 10.345, 8.099], [5.592, 2.452, 10.01], [5.56, 5.468, 12.021], [1.843, 7.831, 9.92], [1.79, 9.448, 9.917], [8.7, 9.911, 9.926], [9.175, 4.836, 8.863], [6.327, 1.685, 5.466], [5.993, 0.391, 6.394], [7.177, 0.029, 9.779], [2.68, 1.471, 11.78], [0.166, 2.249, 6.099], [3.303, 5.57, 6.542], [9.334, 6.128, 12.321], [5.41, 5.811, 7.932], [2.508, 6.942, 6.958], [5.84, 1.318, 12.638], [5.324, 2.521, 11.605], [6.597, 9.006, 10.101], [2.224, 7.022, 8.551], [3.272, 8.268, 6.466], [9.987, 6.098, 8.196], [8.67, 9.215, 6.757], [1.891, 0.118, 5.925], [5.218, 9.12, 10.861], [4.352, 3.371, 7.803], [9.11, 2.548, 12.383], [10.084, 5.055, 5.794], [0.534, 0.724, 6.629], [9.92, 4.666, 10.293], [1.067, 7.062, 6.247], [3.342, 0.18, 12.483], [6.132, 3.892, 11.987], [8.748, 9.251, 8.378], [8.274, 3.358, 5.385], [9.363, 3.619, 7.824], [5.638, 2.512, 8.391], [3.752, 2.704, 12.005], [10.049, 1.268, 12.166], [0.353, 0.72, 19.341], [10.498, 5.894, 11.24], [4.597, 10.316, 5.826], [0.81, 0.624, 8.258], [6.348, 6.304, 9.132], [2.679, 6.31, 12.222], [2.415, 6.933, 15.071], [2.168, 0.381, 9.148], [7.698, 5.417, 9.127], [8.654, 5.422, 14.697], [1.4, 5.351, 11.906], [7.46, 7.636, 17.76], [4.839, 5.925, 17.313], [7.348, 8.726, 19.601], [2.049, 0.708, 22.864], [0.346, 7.889, 17.627], [7.243, 3.549, 19.664], [3.798, 7.106, 23.295], [3.798, 9.914, 23.236], [7.297, 9.915, 23.244], [7.3, 1.857, 23.294], [3.799, 4.664, 23.241], [5.531, 8.547, 17.782], [7.282, 0.726, 19.378], [9.436, 6.363, 17.84], [9.039, 4.711, 21.288], [0.362, 0.292, 16.052], [9.048, 7.432, 21.48], [9.048, 0.71, 22.866], [5.547, 9.959, 21.282], [3.859, 2.189, 15.904], [5.606, 3.678, 14.679], [5.648, 9.978, 19.234], [0.291, 8.675, 19.591], [2.049, 5.958, 22.868], [2.358, 1.063, 17.94], [4.759, 10.304, 15.276], [9.038, 9.959, 21.282], [6.939, 7.64, 15.81], [7.296, 4.666, 23.249], [5.548, 4.71, 21.287], [5.55, 0.709, 22.867], [5.116, 1.068, 18.263], [5.456, 4.883, 19.118], [3.873, 6.117, 19.587], [3.798, 1.854, 23.294], [0.299, 3.295, 21.768], [7.188, 2.189, 17.885], [3.677, 7.492, 18.077], [2.046, 4.706, 21.285], [8.546, 3.842, 17.466], [3.8, 8.544, 21.765], [2.049, 2.18, 21.476], [5.549, 7.431, 21.482], [2.046, 9.955, 21.281], [2.19, 4.798, 19.193], [8.837, 4.792, 19.122], [0.296, 9.914, 23.233], [0.3, 7.106, 23.294], [6.946, 1.544, 16.041], [1.744, 6.537, 18.337], [0.299, 8.543, 21.764], [2.971, 5.426, 15.169], [7.299, 3.3, 21.771], [9.074, 10.261, 19.198], [7.3, 7.108, 23.296], [3.799, 3.295, 21.768], [9.021, 1.288, 17.812], [0.388, 1.757, 17.366], [0.3, 1.855, 23.293], [9.047, 5.961, 22.871], [5.551, 2.182, 21.482], [5.538, 3.52, 17.627], [4.308, 4.321, 16.029], [5.55, 5.96, 22.872], [9.049, 2.183, 21.48], [0.298, 4.665, 23.239], [7.133, 6.048, 18.971], [5.52, 1.698, 14.802], [3.834, 3.433, 19.697], [2.049, 7.429, 21.478], [3.742, 9.013, 19.613], [7.298, 8.549, 21.768], [2.103, 9.006, 17.632], [3.778, 2.306, 17.966], [5.422, 8.579, 15.254], [1.865, 10.084, 19.288], [3.581, 7.902, 15.83], [0.289, 3.983, 19.42], [8.078, 8.651, 10.877], [2.791, 3.917, 17.531], [5.024, 9.934, 12.46], [8.207, 4.366, 12.94], [9.031, 8.925, 17.642], [0.442, 3.198, 16.129], [1.62, 9.496, 14.458], [2.733, 10.356, 15.944], [0.982, 6.925, 15.884], [9.92, 0.265, 13.437], [4.04, 5.491, 12.516], [8.109, 7.447, 13.831], [10.032, 5.015, 16.106], [6.017, 8.774, 13.512]]}, "run_times": ["melt and quench of 2 cells with the learned potential PET-MAD, 64 runs (164 atoms): 2,583 to 5,877 s each on 4 vCPUs (AMD EPYC, Intel Xeon).", "r²SCAN relaxation in VASP, 128 runs (164 atoms): 961 to 6,635 s each on 16 vCPUs (AMD EPYC, Intel Xeon).", "HSE06 single point in VASP, 4 runs (164 atoms): 1,147 to 1,885 s each on 16 vCPUs (AMD EPYC, Intel Xeon)."]}